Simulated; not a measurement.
{"series": "MoO((CH3)3CN)*, on the clean faces of conductors", "what_changes": "the face", "about": "These values are gathered from the members' own records, and the series may have further members that aren't given here. A pair of members is compared in the methods that have both. The methods disagree on it if two put it in opposite orders, each by more than any stated margin, and it's otherwise too close to tell if one is within that margin. Signs are counted likewise. A percentage is null where the mean size is within the margin. Agreement between methods doesn't show that they're right.", "quantities": [{"quantity": "the energy of Mo(solid) + 4 CH4(g) + NH3(g) + H2O(g) → MoO((CH3)3CN)* + 6 H2(g), in eV", "methods_and_checks": ["Plane-wave PAW DFT. rev-vdW-DF2 made the structures and vibrations, from starts that learned potentials proposed, and r²SCAN+rVV10, optB88-vdW and RPBE are single points on those structures. optB88-vdW is close kin to rev-vdW-DF2, so their agreement shows little, and RPBE has no dispersion, so it binds large fragments too weakly. A star marks what is adsorbed. Each fragment is alone in its cell on a clean face, where a film that grows is crowded and rough. Energies are electronic, with no zero-point energy unless they say so. Against 9 binding energies of H, O and small molecules on Ru, Rh and Ir, derived from measurements, the mean absolute error was 0.33 eV (29% of the mean size) in rev-vdW-DF2, 0.49 (43%) in r²SCAN+rVV10, 0.33 (29%) in optB88-vdW and 0.29 (25%) in RPBE. In rev-vdW-DF2, all of them were too strong. RPBE's error is mostly that of NH₃ and two alkanes, which it binds too weakly or not at all. In rev-vdW-DF2, 7 differences between them of over 0.2 eV (0.61 on average) were 25% off, and 100% had the right sign. So rev-vdW-DF2 missed our pass mark (0.2 eV and 25%, with differences under 50% off and 85% right in sign). Trends between faces are barely tested. No measured case had a halogen, a precursor or a large ligand, or was on Mo or a compound. In all 26 whole reactions that were checked against tabulated enthalpies (of metal halides, carbonyls and RuO₄), all four methods put the way from the gaseous precursor to the film too far uphill, by a mean 1.6 to 1.9 eV a molecule (47% to 57% of the mean size). Their spread doesn't show this error, and how it's shared among the steps is unknown."], "members": [{"member": "Mo(110)", "note": "It has a ligand that touches its Mo only by another atom than the usual N, which is 3.47 Å away.", "rev-vdW-DF2": 0.18, "r²SCAN+rVV10": 0.33, "optB88-vdW": -0.03, "RPBE": 2.55}, {"member": "Mo(111)", "rev-vdW-DF2": -0.64, "r²SCAN+rVV10": -0.56, "optB88-vdW": -0.79, "RPBE": 1.61}, {"member": "Mo(321)", "rev-vdW-DF2": -0.7, "r²SCAN+rVV10": -0.62, "optB88-vdW": -0.85, "RPBE": 1.63}], "agreement": {"margin": 0.05, "all methods but RPBE": {"on_each_member's_sign": {"agree": 2, "disagree": 0, "too_close_to_tell": 1}, "on_each_pair's_order": {"agree": 3, "disagree": 0}}, "all methods": {"on_each_member's_sign": {"agree": 0, "disagree": 2, "too_close_to_tell": 1}, "on_each_pair's_order": {"agree": 2, "disagree": 0, "too_close_to_tell": 1}}, "r²SCAN+rVV10 against rev-vdW-DF2": {"on_each_member's_sign": {"agree": 3, "disagree": 0}, "on_each_pair's_order": {"agree": 3, "disagree": 0}, "mean_difference": 0.103, "mean_absolute_difference_as_percent_of_the_mean_size": 20.4, "mean_absolute_difference_in_changes_between_members_as_percent_of_their_mean_size": 8.0}, "optB88-vdW against rev-vdW-DF2": {"on_each_member's_sign": {"agree": 2, "disagree": 0, "too_close_to_tell": 1}, "on_each_pair's_order": {"agree": 3, "disagree": 0}, "mean_difference": -0.17, "mean_absolute_difference_as_percent_of_the_mean_size": 33.6, "mean_absolute_difference_in_changes_between_members_as_percent_of_their_mean_size": 6.8}, "RPBE against rev-vdW-DF2": {"on_each_member's_sign": {"agree": 1, "disagree": 2}, "on_each_pair's_order": {"agree": 2, "disagree": 0, "too_close_to_tell": 1}, "mean_difference": 2.32, "mean_absolute_difference_as_percent_of_the_mean_size": 457.2, "mean_absolute_difference_in_changes_between_members_as_percent_of_their_mean_size": 13.6}}}]}